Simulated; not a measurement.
{"material": "amorphous SiO₂/largely crystalline HfO₂ with an oxide layer of Ca", "family": "dipole layers between amorphous silica and largely crystalline hafnia", "design": {"dopant": "Ca", "codopant": null, "share": 50}, "added_cations_1e14_per_cm2": {"Ca": 7.26}, "method": "Learned potentials made this structure. NEP89 quenched the two films, and PET-MAD relaxed them, and then, with every mass set to 25 u, melted the middle of the stack at 5000 K, held it at 3200 K for 4.5 ps, cooled it to 1400 K in 9 ps and then to 100 K, and relaxed it. r²SCAN at 500 eV (PAW, Γ point, dipole correction) then relaxed it for up to 12 steps, towards 0.12 eV/Å. Atoms tagged 0 stayed where the potentials put them, and those tagged 2 moved as one body. The undoped stacks' and crystalline oxides' values were calculated beforehand in the DFT code, with the same PAW files. A threshold shift is the vacuum step of a blank, which is the same stack with a layer of HfO₂, less this stack's.", "check_against_measurements": "This method missed its check: for six elements, differences between mean shifts were 0.32 V off, where 0.25 was allowed and predicting no change gives 0.44. That supports a large change's direction, and not its size. The other quantities are unchecked. No measured shift was compared for Ca.", "limits": "There is no silicon channel, gate metal or fixed charge, and the layer was put at the interface by hand. The potentials have no explicit long-range electrostatics. PET-MAD's energies favour large dipoles more than r²SCAN's do, so it probably exaggerates differences between layers. The slab's free faces can set its gap. The melt's height is fixed by an assumed volume for each oxide, which the added thickness mostly repeats.", "note": "This is one small glass. Its step scatters from glass to glass by 0.6 to 1.2 V, depending on the layer, so only the mean of many is a prediction. A state's shares are as the DFT code divides it among the atoms, and another division would give other shares.", "zero_of_the_shifts": "The blank only adds HfO₂ to HfO₂, which should shift nothing, yet its vacuum step lies 0.26 ± 0.05 V from that of the stack with no layer, for an unknown cause. So the zero of these shifts is unsure by about that much, and those from the blank were mostly more negative than the measured ones.", "threshold_shift_of_all_cells_V": {"mean": -0.842, "standard_error": 0.079, "cells": 128, "mean_from_the_stack_with_no_layer": -0.578}, "r2SCAN": {"vacuum_step_hafnia_less_silica_eV": -2.317, "slab_gap_eV": 3.403, "highest_filled_state_shares": {"O": 0.95, "Si": 0.02, "Hf": 0.0, "Ca": 0.03}, "lowest_empty_state_shares": {"O": 0.39, "Si": 0.0, "Hf": 0.61, "Ca": 0.0}, "threshold_shift_V": 1.569, "largest_force_left_eV_per_angstrom": 0.209, "dopants": {"Ca": {"effective_coordination_number": 5.04, "oxygen_bond_angstrom": 2.332, "share_of_its_oxygens_on_Si": 0.69, "share_of_its_oxygens_on_Hf": 0.38}}, "Si_O_Si_bridges": 38, "oxygens_on_one_Si": 19, "O_O_bonds": 0}, "structure_from_the_learned_potentials": {"cell_angstrom": [10.5, 10.5, 28.0], "elements": "O Si Si O Si Si O O O O O O O O Si Si O Si O O Si O Si O O O O O O O O O Si Si Si Si O Si O O O O O O O O O Si Si Si O O Si O Si Si Si O O Si O Si O O O O O O O O Si O O O O Hf O Hf Hf O O Hf O O Hf O O O O O O O O O Hf O O O O Hf Hf O Hf Hf Hf O O Hf O Hf O O Hf Hf Hf O Hf O Hf Hf O Hf O O O O O O O O O O O O Hf O O Hf O O Hf Hf O O O Ca O Ca Ca O Ca O Ca Ca O Ca O O Ca O", "tags": "0011110101001001111010101000011110000011100111111000010001011110000010012121122121112112222211121212122112222122222112121111111221211112222112121111111111111111", "positions_angstrom": [[3.792, 8.636, 7.494], [7.759, 6.128, 5.761], [10.197, 1.143, 9.2], [4.78, 1.32, 12.835], [0.116, 8.686, 8.868], [5.848, 9.233, 15.42], [2.529, 9.743, 5.565], [2.792, 3.77, 11.802], [0.84, 8.974, 7.368], [9.636, 7.396, 8.749], [9.82, 1.981, 7.897], [0.315, 0.647, 5.877], [3.204, 0.445, 10.273], [5.934, 2.507, 5.471], [5.158, 8.145, 8.236], [5.106, 1.538, 14.404], [6.427, 5.333, 11.088], [3.175, 1.323, 8.944], [8.188, 3.405, 11.497], [5.305, 6.587, 7.853], [8.352, 9.668, 13.693], [7.894, 6.068, 7.372], [2.668, 4.19, 10.249], [7.062, 10.428, 5.425], [0.201, 1.813, 10.468], [6.581, 5.103, 5.313], [7.075, 1.338, 7.623], [5.059, 8.904, 5.188], [7.426, 7.683, 5.352], [4.853, 8.283, 9.781], [5.075, 5.596, 13.543], [6.441, 0.884, 10.207], [7.408, 4.213, 10.374], [0.003, 4.905, 5.9], [1.467, 10.311, 6.65], [2.9, 5.617, 5.694], [6.392, 8.9, 7.493], [5.436, 4.038, 5.778], [1.444, 5.213, 10.149], [3.008, 7.24, 13.104], [7.755, 6.047, 13.267], [0.161, 3.307, 5.747], [8.515, 2.015, 5.574], [6.518, 3.284, 9.38], [4.994, 0.004, 15.065], [1.065, 8.504, 10.144], [2.707, 2.866, 9.292], [6.359, 6.063, 12.528], [6.126, 1.718, 8.898], [7.073, 1.446, 6.005], [10.377, 5.223, 7.499], [4.625, 1.343, 8.202], [3.629, 8.592, 5.858], [8.657, 5.005, 9.609], [6.535, 8.962, 5.854], [9.963, 1.967, 6.277], [4.356, 5.309, 8.118], [0.555, 1.385, 15.728], [9.2, 5.596, 5.179], [0.318, 1.136, 14.124], [3.969, 5.12, 9.674], [4.52, 7.163, 13.585], [9.772, 10.108, 9.068], [1.372, 5.433, 5.226], [4.016, 4.548, 5.107], [2.956, 5.472, 7.32], [5.168, 4.098, 7.394], [2.117, 0.875, 7.724], [7.3, 9.999, 12.568], [3.246, 7.139, 5.287], [9.157, 5.873, 8.352], [5.655, 7.614, 12.462], [4.243, 7.228, 22.893], [9.239, 0.53, 14.007], [0.745, 10.042, 22.848], [6.21, 10.318, 18.758], [2.521, 8.962, 17.22], [0.745, 3.423, 21.358], [4.245, 8.674, 21.371], [9.622, 3.409, 17.225], [5.997, 4.838, 20.876], [2.448, 5.079, 18.707], [7.965, 6.117, 18.756], [5.925, 6.583, 17.326], [4.244, 3.422, 21.36], [0.46, 0.805, 18.611], [2.762, 1.394, 17.892], [5.997, 10.088, 20.886], [0.744, 4.788, 22.833], [7.742, 10.042, 22.847], [7.747, 4.789, 22.833], [2.495, 4.836, 20.877], [7.675, 3.676, 19.243], [0.23, 5.554, 13.193], [2.326, 10.201, 18.78], [7.742, 1.984, 22.889], [0.515, 6.061, 18.357], [7.742, 7.229, 22.891], [7.428, 9.124, 15.031], [5.994, 6.084, 22.463], [7.783, 7.469, 17.343], [4.242, 1.982, 22.891], [0.745, 8.676, 21.373], [0.881, 2.38, 17.381], [9.444, 6.564, 14.248], [2.495, 2.308, 21.076], [9.495, 7.561, 21.081], [7.744, 8.675, 21.372], [9.493, 10.088, 20.891], [6.021, 5.027, 18.74], [5.994, 7.561, 21.08], [2.494, 10.089, 20.889], [9.494, 6.083, 22.463], [9.493, 0.841, 22.472], [2.494, 6.084, 22.463], [0.794, 8.839, 19.248], [9.464, 4.693, 18.741], [0.744, 1.984, 22.888], [9.475, 9.971, 18.784], [5.994, 0.837, 22.47], [9.377, 8.433, 13.426], [0.93, 7.628, 17.084], [4.19, 6.294, 19.145], [4.275, 9.173, 19.156], [0.812, 3.651, 19.25], [5.837, 3.908, 17.13], [7.984, 0.679, 18.238], [9.493, 2.309, 21.077], [4.248, 10.04, 22.845], [2.71, 6.447, 17.117], [4.245, 4.788, 22.833], [4.167, 3.742, 19.148], [9.552, 8.64, 17.278], [2.357, 3.819, 17.091], [4.226, 7.629, 17.675], [9.495, 4.836, 20.875], [5.992, 2.309, 21.077], [7.743, 3.423, 21.358], [2.495, 7.562, 21.081], [5.45, 1.29, 17.798], [4.192, 2.725, 17.2], [2.494, 0.839, 22.471], [7.688, 8.81, 19.217], [0.744, 7.228, 22.892], [8.682, 6.29, 16.093], [7.177, 1.707, 12.403], [0.654, 7.34, 15.213], [7.531, 2.431, 16.762], [2.499, 1.521, 12.127], [0.606, 2.534, 13.352], [10.388, 3.929, 11.575], [1.317, 0.027, 13.476], [2.268, 4.79, 13.728], [1.091, 8.475, 12.822], [6.62, 2.03, 14.665], [5.316, 9.877, 11.301], [4.897, 7.93, 15.017], [5.982, 9.054, 17.071], [2.768, 7.183, 10.032], [4.005, 2.441, 15.205]]}, "structure_after_r2SCAN": {"cell_angstrom": [10.5, 10.5, 28.0], "elements": "O Si Si O Si Si O O O O O O O O Si Si O Si O O Si O Si O O O O O O O O O Si Si Si Si O Si O O O O O O O O O Si Si Si O O Si O Si Si Si O O Si O Si O O O O O O O O Si O O O O Hf O Hf Hf O O Hf O O Hf O O O O O O O O O Hf O O O O Hf Hf O Hf Hf Hf O O Hf O Hf O O Hf Hf Hf O Hf O Hf Hf O Hf O O O O O O O O O O O O Hf O O Hf O O Hf Hf O O O Ca O Ca Ca O Ca O Ca Ca O Ca O O Ca O", "tags": "0011110101001001111010101000011110000011100111111000010001011110000010012121122121112112222211121212122112222122222112121111111221211112222112121111111111111111", "positions_angstrom": [[3.792, 8.636, 7.494], [7.759, 6.128, 5.761], [10.183, 1.098, 9.163], [4.656, 1.326, 12.442], [0.125, 8.656, 8.85], [5.628, 9.162, 15.024], [2.529, 9.743, 5.565], [2.628, 3.645, 11.789], [0.84, 8.974, 7.368], [9.624, 7.386, 8.756], [9.82, 1.981, 7.897], [0.315, 0.647, 5.877], [3.158, 0.313, 10.164], [5.934, 2.507, 5.471], [5.158, 8.145, 8.236], [4.93, 1.523, 13.997], [6.44, 5.19, 11.142], [3.175, 1.287, 8.911], [8.252, 3.286, 11.404], [5.305, 6.587, 7.853], [8.166, 9.37, 13.404], [7.894, 6.068, 7.372], [2.647, 4.142, 10.249], [7.062, 10.428, 5.425], [0.247, 1.716, 10.456], [6.581, 5.103, 5.313], [7.075, 1.338, 7.623], [5.059, 8.904, 5.188], [7.426, 7.683, 5.352], [4.846, 8.22, 9.778], [4.744, 5.522, 13.372], [6.461, 0.824, 10.141], [7.429, 4.146, 10.353], [0.003, 4.905, 5.9], [1.467, 10.311, 6.65], [2.9, 5.617, 5.694], [6.392, 8.9, 7.493], [5.436, 4.038, 5.778], [1.422, 5.163, 10.128], [2.994, 7.481, 12.505], [7.491, 5.708, 13.542], [0.161, 3.307, 5.747], [8.515, 2.015, 5.574], [6.508, 3.255, 9.365], [4.865, -0.037, 14.599], [1.046, 8.466, 10.141], [2.707, 2.808, 9.31], [6.23, 5.864, 12.587], [6.118, 1.702, 8.873], [7.073, 1.446, 6.005], [10.377, 5.223, 7.499], [4.625, 1.343, 8.202], [3.629, 8.592, 5.858], [8.646, 4.996, 9.608], [6.535, 8.962, 5.854], [9.963, 1.967, 6.277], [4.356, 5.309, 8.118], [0.209, 1.042, 15.585], [9.2, 5.596, 5.179], [0.14, 0.871, 13.962], [3.957, 5.068, 9.68], [4.336, 7.125, 13.266], [9.764, 10.079, 9.053], [1.372, 5.433, 5.226], [4.016, 4.548, 5.107], [2.956, 5.472, 7.32], [5.168, 4.098, 7.394], [2.117, 0.875, 7.724], [7.074, 9.847, 12.39], [3.246, 7.139, 5.287], [9.157, 5.873, 8.352], [5.717, 7.456, 12.424], [3.973, 7.234, 22.366], [9.1, 0.21, 13.706], [0.475, 10.049, 22.321], [5.944, 10.351, 18.278], [2.266, 8.964, 16.736], [0.475, 3.429, 20.831], [3.975, 8.68, 20.844], [9.402, 3.427, 16.704], [5.727, 4.844, 20.35], [2.189, 5.092, 18.189], [7.625, 6.192, 18.465], [5.739, 6.617, 16.83], [3.974, 3.428, 20.834], [0.254, 0.876, 18.337], [2.516, 1.413, 17.432], [5.726, 10.094, 20.36], [0.474, 4.794, 22.306], [7.472, 10.048, 22.321], [7.477, 4.795, 22.306], [2.225, 4.843, 20.35], [7.428, 3.709, 18.67], [0.091, 5.178, 13.319], [2.094, 10.21, 18.284], [7.472, 1.99, 22.362], [0.358, 6.127, 18.057], [7.472, 7.235, 22.365], [7.216, 8.845, 14.751], [5.723, 6.09, 21.936], [7.56, 7.519, 17.026], [3.972, 1.988, 22.364], [0.475, 8.682, 20.847], [0.61, 2.37, 17.003], [9.328, 6.32, 14.162], [2.225, 2.314, 20.549], [9.225, 7.568, 20.555], [7.474, 8.682, 20.845], [9.223, 10.094, 20.365], [5.765, 5.064, 18.237], [5.723, 7.567, 20.553], [2.224, 10.095, 20.362], [9.224, 6.089, 21.936], [9.223, 0.847, 21.945], [2.224, 6.09, 21.936], [0.532, 8.863, 18.712], [9.192, 4.83, 18.127], [0.474, 1.991, 22.361], [9.242, 10.078, 18.27], [5.724, 0.843, 21.943], [9.081, 8.075, 13.072], [0.656, 7.667, 16.716], [3.94, 6.292, 18.6], [4.006, 9.169, 18.657], [0.541, 3.682, 18.722], [5.541, 3.958, 16.624], [7.711, 0.727, 17.786], [9.223, 2.315, 20.551], [3.978, 10.046, 22.318], [2.432, 6.445, 16.606], [3.975, 4.794, 22.307], [3.886, 3.731, 18.641], [9.286, 8.723, 16.801], [2.074, 3.809, 16.511], [3.966, 7.634, 17.127], [9.225, 4.843, 20.349], [5.722, 2.315, 20.55], [7.473, 3.43, 20.832], [2.225, 7.569, 20.554], [5.196, 1.315, 17.32], [3.944, 2.732, 16.742], [2.224, 0.845, 21.944], [7.456, 8.847, 18.711], [0.474, 7.235, 22.365], [8.837, 6.162, 16.188], [7.208, 1.555, 12.202], [0.428, 7.456, 14.823], [7.292, 2.502, 16.375], [2.311, 1.365, 11.918], [0.473, 2.331, 13.323], [10.413, 3.85, 11.463], [1.206, -0.141, 13.3], [2.071, 4.064, 13.92], [0.875, 8.347, 12.596], [6.409, 2.045, 14.34], [5.158, 9.883, 11.156], [4.555, 7.914, 14.739], [5.711, 9.085, 16.67], [2.801, 7.152, 10.168], [3.739, 2.385, 14.741]]}, "run_times": ["melt and quench of 2 cells with the learned potential PET-MAD, 64 runs (160 atoms): 2,224 to 5,007 s each on 4 vCPUs (AMD EPYC, Intel Xeon).", "r²SCAN relaxation, 128 runs (160 atoms): 94 to 841 s each on 16 vCPUs (AMD EPYC, Intel Xeon).", "HSE06 single point, 4 runs (160 atoms): 440 to 697 s each on 16 vCPUs (AMD EPYC, Intel Xeon)."]}